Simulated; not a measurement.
{"material": "amorphous Dy₂Si₂O₇ on SiGe₃", "family": "amorphous insulators on silicon, germanium and other cubic channels", "design": {"channel": "SiGe3", "host": "Dy", "guest": "Si", "share": 0.5, "nitrogen": 0}, "what": "one periodic stack of amorphous Dy₂Si₂O₇ and SiGe₃(001), with two interfaces", "formula": "Dy22Ge64O93Si46", "method": "A stack is periodic, with two abrupt interfaces on SiGe₃(001), and has no native oxide, interlayer, hydrogen or fixed charge. The insulator has just enough extra anions to take the electrons of the faces' cut bonds. The channel is an unstrained, ordered cell of eight atoms, and not a random alloy. The insulator was melted and quenched between the faces by the learned potential PET-MAD, with every mass set to 25 u, under restraints that keep the channel whole, its back bonds free of anions, the anions apart and the film unpolarised. Then r²SCAN relaxed it for up to about eight steps at one k-point, with the channel's inner planes held, and lined up the two sides by the potentials at their atoms. The insulator's edges are medians over 6 cells of the glass alone, which PET-MAD quenched and r²SCAN relaxed. They are from PBE0 with 1/ε∞ of exact exchange, in one snapshot of PET-MAD's zero-point and 300 K vibrations. The channel's edges are HSE06's at r²SCAN's lattice, with the valence edge raised as spin–orbit coupling raises r²SCAN's. The code is our DFT code, but for the channel's lattice and spin–orbit shift and the glass's ε∞, which are VASP's.", "check_against_measurements": {"summary": "This method failed its check, against internal photoemission from one group on 12 channels and photoemission from seven groups on silicon. Between channels, a change in the insulator's conduction edge over the channel's valence edge was 0.68 eV off (root mean square), where 0.5 was allowed and predicting no change gives 0.70. A change of insulator was 0.69 eV off for electrons, against 0.64, and 0.87 for holes, against 0.92. Without silica, both were about twice as far off as predicting no change. Against internal photoemission, the conduction edges of insulators other than silica lay 0.5 eV too low on silicon, on average, and 0.5 eV too high on germanium. Barriers for holes were 0.7 eV too high on average, and Al₂O₃'s and HfO₂'s on silicon 0.9 to 2.3 eV too high. Nine of the alloy channels weren't compared, SiGe among them. The channel's gap, which the barrier for electrons subtracts, is unchecked, as are the density, the permittivity and the bonds.", "properties": {}}, "known_limit": "Where our DFT code holds a lanthanide's 4f shell in the core, it uses pslibrary's PAW files with an added f projector. That projector was set by agreement with VASP, so a repeat in VASP isn't wholly independent.", "caveats": ["The potential feels no long-range field, and it sets where the ions near the interface end up, and so the interface's dipole. Melting eight pairs again in r²SCAN moved their mean barriers by up to 0.7 eV, and the standard errors leave that out.", "A stack has a gap if r²SCAN gives it over 0.3 eV at its one k-point. The others are averaged in, and the mean is unsound if they are the majority.", "The learned potential treated Dy as Y. DFT has Dy with its 4f shell in the core, so the edges leave out any 4f levels.", "By our own rule, a cell is partly crystallised if its cations' strongest Bragg peak is over half a perfect crystal's. Glassy ones have 0.15 to 0.4 of it, and some lie between.", "The hybrid's gaps of these glasses can miss those of real films by about 2 eV either way. Silica's is 9.9 eV against a measured 8.9 (Afanas'ev and Stesmans, 2000)."], "this_stack": {"electron_barrier_ev": 2.567, "hole_barrier_ev": 3.875, "r2scan_gap_at_one_k_point_ev": 0.815}, "mean_of_all_stacks": {"electron_barrier_ev": 3.109, "hole_barrier_ev": 3.332, "percent_with_a_gap": 90.0}, "partly_crystallised": false, "strongest_bragg_peak_of_the_cations": 0.211, "mean_atom_of_the_channel_faces": {"bonds_to_insulator_anions": 2.125, "bonds_to_insulator_cations": 0.0, "bonds_along_the_face": 0.0, "share_with_under_four_bonds": 0.0}, "largest_force_left_ev_angstrom": 0.08, "quench_ps": 13.8, "structure_from_learned_potential": {"lattice_angstrom": [[11.229, 0.0, 0.0], [0.0, 11.229, 0.0], [0.0, 0.0, 30.85]], "sites_fractional": [["Ge", 0.9743, 0.9912, 0.46], ["Ge", 0.2505, 0.2602, 0.4515], ["Ge", 0.9732, 0.4841, 0.4707], ["Ge", 0.2414, 0.7598, 0.4447], ["Ge", 0.4745, 0.9459, 0.4664], ["Ge", 0.7653, 0.2658, 0.4566], ["Ge", 0.4722, 0.4864, 0.451], ["Ge", 0.7753, 0.7735, 0.4475], ["Ge", 0.3776, 0.1089, 0.4169], ["Ge", 0.36, 0.6181, 0.4036], ["Ge", 0.8653, 0.1219, 0.4098], ["Ge", 0.8861, 0.6186, 0.4098], ["Si", 0.1116, 0.3793, 0.4088], ["Si", 0.118, 0.8951, 0.4078], ["Si", 0.6321, 0.3832, 0.4113], ["Si", 0.6205, 0.8775, 0.41], ["Si", 0.2518, 0.0044, 0.3649], ["Si", 0.2384, 0.4892, 0.3623], ["Si", 0.7425, 0.9982, 0.3648], ["Si", 0.7513, 0.503, 0.365], ["Ge", 0.9975, 0.247, 0.3649], ["Ge", 0.0051, 0.7534, 0.3648], ["Ge", 0.5027, 0.2472, 0.3689], ["Ge", 0.4992, 0.7486, 0.3648], ["Ge", 0.1264, 0.1236, 0.3185], ["Ge", 0.3736, 0.3764, 0.3185], ["Ge", 0.1264, 0.6236, 0.3185], ["Ge", 0.3736, 0.8764, 0.3185], ["Ge", 0.6264, 0.1236, 0.3185], ["Ge", 0.8736, 0.3764, 0.3185], ["Ge", 0.6264, 0.6236, 0.3185], ["Ge", 0.8736, 0.8764, 0.3185], ["Ge", 0.0014, 0.9986, 0.272], ["Ge", 0.2486, 0.2514, 0.272], ["Ge", 0.0014, 0.4986, 0.272], ["Ge", 0.2486, 0.7514, 0.272], ["Ge", 0.5014, 0.9986, 0.272], ["Ge", 0.7486, 0.2514, 0.272], ["Ge", 0.5014, 0.4986, 0.272], ["Ge", 0.7486, 0.7514, 0.272], ["Ge", 0.3736, 0.1236, 0.2265], ["Ge", 0.3736, 0.6236, 0.2265], ["Ge", 0.8736, 0.1236, 0.2265], ["Ge", 0.8736, 0.6236, 0.2265], ["Si", 0.1264, 0.3764, 0.2265], ["Si", 0.1264, 0.8764, 0.2265], ["Si", 0.6264, 0.3764, 0.2265], ["Si", 0.6264, 0.8764, 0.2265], ["Si", 0.2486, 0.9986, 0.182], ["Si", 0.2486, 0.4986, 0.182], ["Si", 0.7486, 0.9986, 0.182], ["Si", 0.7486, 0.4986, 0.182], ["Ge", 0.0014, 0.2514, 0.182], ["Ge", 0.0014, 0.7514, 0.182], ["Ge", 0.5014, 0.2514, 0.182], ["Ge", 0.5014, 0.7514, 0.182], ["Ge", 0.1264, 0.1236, 0.1365], ["Ge", 0.3736, 0.3764, 0.1365], ["Ge", 0.1264, 0.6236, 0.1365], ["Ge", 0.3736, 0.8764, 0.1365], ["Ge", 0.6264, 0.1236, 0.1365], ["Ge", 0.8736, 0.3764, 0.1365], ["Ge", 0.6264, 0.6236, 0.1365], ["Ge", 0.8736, 0.8764, 0.1365], ["Ge", 0.997, 0.001, 0.0871], ["Ge", 0.2505, 0.2522, 0.0882], ["Ge", 0.9969, 0.5032, 0.091], ["Ge", 0.2533, 0.751, 0.0857], ["Ge", 0.5027, 0.9965, 0.0873], ["Ge", 0.7552, 0.2503, 0.0905], ["Ge", 0.4976, 0.5002, 0.0889], ["Ge", 0.7516, 0.7536, 0.0887], ["Ge", 0.3859, 0.1319, 0.0382], ["Ge", 0.3779, 0.6185, 0.0371], ["Ge", 0.8706, 0.131, 0.0395], ["Ge", 0.8765, 0.6269, 0.0426], ["Si", 0.1268, 0.3881, 0.048], ["Si", 0.1268, 0.883, 0.041], ["Si", 0.6386, 0.3839, 0.0483], ["Si", 0.6348, 0.8796, 0.0418], ["Si", 0.193, 0.0184, 0.9878], ["Si", 0.2218, 0.5132, 0.9979], ["Si", 0.7323, 0.0211, 0.9956], ["Si", 0.7338, 0.5217, 0.002], ["Ge", 0.0246, 0.2543, 0.0003], ["Ge", 0.0229, 0.734, 0.9973], ["Ge", 0.5464, 0.2473, 0.9992], ["Ge", 0.5341, 0.7319, 0.9962], ["O", 0.5827, 0.3379, 0.9457], ["O", 0.4483, 0.542, 0.9153], ["O", 0.2015, 0.6414, 0.6407], ["O", 0.3404, 0.0347, 0.9848], ["O", 0.6681, 0.9493, 0.664], ["O", 0.3883, 0.8165, 0.6296], ["O", 0.7033, 0.1746, 0.8328], ["Dy", 0.2733, 0.4381, 0.5305], ["O", 0.7545, 0.765, 0.7831], ["Si", 0.5553, 0.0203, 0.685], ["O", 0.09, 0.9221, 0.863], ["Si", 0.1159, 0.4003, 0.9206], ["Dy", 0.3837, 0.6094, 0.6634], ["O", 0.1743, 0.5908, 0.7991], ["O", 0.6703, 0.5118, 0.5355], ["O", 0.0581, 0.7045, 0.5694], ["Dy", 0.8388, 0.3601, 0.7523], ["O", 0.8729, 0.5591, 0.7758], ["O", 0.616, 0.1044, 0.9762], ["Si", 0.2987, 0.538, 0.7806], ["O", 0.0135, 0.0536, 0.5115], ["Dy", 0.3286, 0.9965, 0.7586], ["Si", 0.2068, 0.3711, 0.6304], ["O", 0.6474, 0.3189, 0.7565], ["O", 0.229, 0.4352, 0.9523], ["O", 0.2248, 0.9982, 0.6253], ["Si", 0.0755, 0.6801, 0.623], ["O", 0.9584, 0.1537, 0.7571], ["Dy", 0.0199, 0.48, 0.8228], ["Si", 0.8738, 0.6954, 0.76], ["O", 0.4199, 0.27, 0.7179], ["O", 0.9591, 0.6021, 0.6343], ["O", 0.2143, 0.1079, 0.8696], ["O", 0.6915, 0.2217, 0.5027], ["O", 0.5002, 0.6344, 0.5835], ["O", 0.8867, 0.5625, 0.5116], ["Dy", 0.9167, 0.4102, 0.6399], ["Si", 0.1985, 0.98, 0.8921], ["Dy", 0.6964, 0.3193, 0.5636], ["Si", 0.3315, 0.9301, 0.6528], ["Dy", 0.4789, 0.992, 0.9298], ["O", 0.8832, 0.3241, 0.8289], ["O", 0.3043, 0.3985, 0.7918], ["O", 0.094, 0.4509, 0.505], ["O", 0.3237, 0.9095, 0.8955], ["Dy", 0.797, 0.1008, 0.6319], ["O", 0.8644, 0.9478, 0.5987], ["Dy", 0.2085, 0.3249, 0.7337], ["Si", 0.1642, 0.1263, 0.6373], ["O", 0.2025, 0.6911, 0.8916], ["Dy", 0.8269, 0.7685, 0.6287], ["O", 0.2343, 0.1664, 0.7807], ["O", 0.3087, 0.5469, 0.7286], ["O", 0.2768, 0.632, 0.5459], ["O", 0.1139, 0.1374, 0.6882], ["O", 0.9996, 0.7602, 0.7692], ["Si", 0.5314, 0.5252, 0.5525], ["Si", 0.7656, 0.6241, 0.5276], ["Dy", 0.0442, 0.9443, 0.5742], ["O", 0.5089, 0.7055, 0.745], ["O", 0.5185, 0.0559, 0.8663], ["O", 0.5565, 0.7615, 0.8306], ["O", 0.1449, 0.1479, 0.0003], ["O", 0.1372, 0.9826, 0.9405], ["O", 0.3655, 0.8231, 0.4738], ["Si", 0.5431, 0.233, 0.7425], ["O", 0.1128, 0.3831, 0.669], ["Dy", 0.3056, 0.2639, 0.8415], ["O", 0.6685, 0.6652, 0.6635], ["O", 0.9001, 0.3365, 0.4802], ["O", 0.7781, 0.7048, 0.5691], ["Si", 0.5949, 0.0851, 0.8238], ["O", 0.8021, 0.9648, 0.9553], ["Dy", 0.0283, 0.2561, 0.5373], ["O", 0.7932, 0.4403, 0.9626], ["O", 0.5461, 0.4692, 0.6692], ["Si", 0.4569, 0.7301, 0.7917], ["Si", 0.7216, 0.3712, 0.9249], ["Dy", 0.1427, 0.7769, 0.8165], ["O", 0.0465, 0.3817, 0.7638], ["O", 0.1399, 0.6288, 0.9862], ["O", 0.1336, 0.7072, 0.4841], ["O", 0.9976, 0.7542, 0.9372], ["O", 0.4343, 0.0386, 0.6555], ["O", 0.9974, 0.6816, 0.8554], ["Si", 0.1683, 0.7197, 0.5354], ["Si", 0.5175, 0.4244, 0.9032], ["O", 0.7917, 0.2593, 0.9061], ["Si", 0.0629, 0.6619, 0.9016], ["O", 0.5095, 0.9412, 0.7252], ["O", 0.6021, 0.15, 0.7018], ["O", 0.4977, 0.8006, 0.9441], ["O", 0.0376, 0.8149, 0.6405], ["Dy", 0.0689, 0.0911, 0.8114], ["O", 0.8759, 0.8724, 0.4753], ["O", 0.9248, 0.0069, 0.6897], ["O", 0.2644, 0.9055, 0.6987], ["O", 0.6426, 0.6188, 0.981], ["O", 0.0355, 0.5213, 0.9122], ["O", 0.0636, 0.1314, 0.6005], ["O", 0.3323, 0.4382, 0.6344], ["O", 0.4956, 0.3928, 0.5698], ["O", 0.8902, 0.2375, 0.6822], ["O", 0.6576, 0.4532, 0.8882], ["Dy", 0.4113, 0.7947, 0.5549], ["O", 0.5087, 0.939, 0.5211], ["O", 0.2651, 0.2305, 0.6346], ["O", 0.7618, 0.8452, 0.8662], ["O", 0.4606, 0.5448, 0.5057], ["O", 0.7332, 0.4639, 0.6169], ["O", 0.5052, 0.1424, 0.7851], ["O", 0.8776, 0.276, 0.586], ["O", 0.4519, 0.3261, 0.8761], ["Dy", 0.0516, 0.8671, 0.7108], ["O", 0.2115, 0.2423, 0.5069], ["Si", 0.6858, 0.8329, 0.8238], ["Dy", 0.9065, 0.9198, 0.9], ["Dy", 0.6548, 0.7977, 0.7161], ["Si", 0.8265, 0.2153, 0.8564], ["O", 0.649, 0.9613, 0.8026], ["O", 0.0334, 0.3017, 0.9445], ["Dy", 0.3941, 0.7077, 0.8904], ["Si", 0.6816, 0.5178, 0.6622], ["O", 0.35, 0.8277, 0.7977], ["O", 0.6347, 0.2016, 0.6145], ["O", 0.1436, 0.3779, 0.5838], ["O", 0.1389, 0.9432, 0.7726], ["O", 0.1527, 0.3646, 0.8714], ["O", 0.3993, 0.6078, 0.812], ["O", 0.2152, 0.8536, 0.547], ["O", 0.3602, 0.3769, 0.4659], ["Dy", 0.4816, 0.2963, 0.6441], ["O", 0.8535, 0.7486, 0.7105], ["Si", 0.97, 0.1358, 0.706], ["O", 0.9124, 0.0985, 0.861], ["O", 0.7871, 0.469, 0.6949], ["O", 0.697, 0.6978, 0.4891]]}, "structure_after_r2scan": {"lattice_angstrom": [[11.229, 0.0, 0.0], [0.0, 11.229, 0.0], [0.0, 0.0, 30.85]], "sites_fractional": [["Ge", 0.9743, 0.988, 0.4597], ["Ge", 0.2519, 0.2577, 0.4516], ["Ge", 0.9755, 0.48, 0.4691], ["Ge", 0.2433, 0.759, 0.4451], ["Ge", 0.4748, 0.9437, 0.4666], ["Ge", 0.7658, 0.2647, 0.4567], ["Ge", 0.4716, 0.4835, 0.4516], ["Ge", 0.7735, 0.7721, 0.4485], ["Ge", 0.3763, 0.1064, 0.4176], ["Ge", 0.3607, 0.6163, 0.4045], ["Ge", 0.8654, 0.1211, 0.41], ["Ge", 0.8838, 0.6181, 0.4114], ["Si", 0.1131, 0.3775, 0.4098], ["Si", 0.1195, 0.8927, 0.4082], ["Si", 0.6332, 0.383, 0.4118], ["Si", 0.6208, 0.8766, 0.4109], ["Si", 0.2512, 0.0036, 0.3645], ["Si", 0.2385, 0.4879, 0.3624], ["Si", 0.7426, 0.9974, 0.3646], ["Si", 0.7515, 0.5037, 0.3648], ["Ge", 0.9985, 0.2473, 0.3647], ["Ge", 0.0034, 0.7514, 0.3651], ["Ge", 0.5021, 0.2466, 0.369], ["Ge", 0.4993, 0.7487, 0.3648], ["Ge", 0.1264, 0.1236, 0.3185], ["Ge", 0.3736, 0.3764, 0.3185], ["Ge", 0.1264, 0.6236, 0.3185], ["Ge", 0.3736, 0.8764, 0.3185], ["Ge", 0.6264, 0.1236, 0.3185], ["Ge", 0.8736, 0.3764, 0.3185], ["Ge", 0.6264, 0.6236, 0.3185], ["Ge", 0.8736, 0.8764, 0.3185], ["Ge", 0.0014, 0.9986, 0.272], ["Ge", 0.2486, 0.2514, 0.272], ["Ge", 0.0014, 0.4986, 0.272], ["Ge", 0.2486, 0.7514, 0.272], ["Ge", 0.5014, 0.9986, 0.272], ["Ge", 0.7486, 0.2514, 0.272], ["Ge", 0.5014, 0.4986, 0.272], ["Ge", 0.7486, 0.7514, 0.272], ["Ge", 0.3736, 0.1236, 0.2265], ["Ge", 0.3736, 0.6236, 0.2265], ["Ge", 0.8736, 0.1236, 0.2265], ["Ge", 0.8736, 0.6236, 0.2265], ["Si", 0.1264, 0.3764, 0.2265], ["Si", 0.1264, 0.8764, 0.2265], ["Si", 0.6264, 0.3764, 0.2265], ["Si", 0.6264, 0.8764, 0.2265], ["Si", 0.2486, 0.9986, 0.182], ["Si", 0.2486, 0.4986, 0.182], ["Si", 0.7486, 0.9986, 0.182], ["Si", 0.7486, 0.4986, 0.182], ["Ge", 0.0014, 0.2514, 0.182], ["Ge", 0.0014, 0.7514, 0.182], ["Ge", 0.5014, 0.2514, 0.182], ["Ge", 0.5014, 0.7514, 0.182], ["Ge", 0.1264, 0.1236, 0.1365], ["Ge", 0.3736, 0.3764, 0.1365], ["Ge", 0.1264, 0.6236, 0.1365], ["Ge", 0.3736, 0.8764, 0.1365], ["Ge", 0.6264, 0.1236, 0.1365], ["Ge", 0.8736, 0.3764, 0.1365], ["Ge", 0.6264, 0.6236, 0.1365], ["Ge", 0.8736, 0.8764, 0.1365], ["Ge", 0.9952, 0.0028, 0.0877], ["Ge", 0.2539, 0.2457, 0.0896], ["Ge", 0.9994, 0.5019, 0.0914], ["Ge", 0.2529, 0.7499, 0.0867], ["Ge", 0.5042, 0.9916, 0.0897], ["Ge", 0.7484, 0.2561, 0.0887], ["Ge", 0.501, 0.4974, 0.0882], ["Ge", 0.7538, 0.7509, 0.0895], ["Ge", 0.4049, 0.1372, 0.0443], ["Ge", 0.3822, 0.6224, 0.0382], ["Ge", 0.8712, 0.1361, 0.0397], ["Ge", 0.8748, 0.6216, 0.043], ["Si", 0.1346, 0.3873, 0.0501], ["Si", 0.1244, 0.8803, 0.0428], ["Si", 0.6234, 0.3739, 0.0417], ["Si", 0.64, 0.8816, 0.0439], ["Si", 0.1989, 0.0179, 0.9924], ["Si", 0.2278, 0.5151, 0.0003], ["Si", 0.736, 0.0224, 0.9962], ["Si", 0.7301, 0.5205, 0.0012], ["Ge", 0.0333, 0.2555, 0.0025], ["Ge", 0.0236, 0.7306, 0.9993], ["Ge", 0.5119, 0.2517, 0.9874], ["Ge", 0.5376, 0.739, 0.998], ["O", 0.6038, 0.3622, 0.9345], ["O", 0.4752, 0.557, 0.9069], ["O", 0.206, 0.6365, 0.6395], ["O", 0.3448, 0.0287, 0.9921], ["O", 0.6704, 0.9491, 0.6653], ["O", 0.3915, 0.8138, 0.6306], ["O", 0.7084, 0.1799, 0.837], ["Dy", 0.2713, 0.4354, 0.5307], ["O", 0.7541, 0.7679, 0.7843], ["Si", 0.5584, 0.0192, 0.687], ["O", 0.0957, 0.9275, 0.866], ["Si", 0.1295, 0.4013, 0.922], ["Dy", 0.389, 0.6052, 0.6612], ["O", 0.1765, 0.5994, 0.7959], ["O", 0.6704, 0.5093, 0.5369], ["O", 0.0599, 0.7079, 0.5703], ["Dy", 0.846, 0.362, 0.7531], ["O", 0.8812, 0.561, 0.778], ["O", 0.6205, 0.0975, 0.9763], ["Si", 0.3002, 0.5401, 0.7793], ["O", 0.0126, 0.0505, 0.5117], ["Dy", 0.3331, 0.9961, 0.7601], ["Si", 0.2092, 0.3658, 0.6305], ["O", 0.6556, 0.3179, 0.757], ["O", 0.2408, 0.441, 0.9544], ["O", 0.2272, 0.9931, 0.6267], ["Si", 0.0792, 0.6778, 0.6237], ["O", 0.9659, 0.153, 0.7581], ["Dy", 0.0326, 0.4795, 0.8222], ["Si", 0.8767, 0.6979, 0.7629], ["O", 0.4247, 0.2712, 0.72], ["O", 0.9635, 0.5974, 0.634], ["O", 0.2198, 0.1153, 0.8715], ["O", 0.694, 0.2206, 0.5032], ["O", 0.4964, 0.6279, 0.5851], ["O", 0.8849, 0.5572, 0.5102], ["Dy", 0.9202, 0.4047, 0.6401], ["Si", 0.2025, 0.9886, 0.8949], ["Dy", 0.698, 0.315, 0.5643], ["Si", 0.3339, 0.9262, 0.6546], ["Dy", 0.4783, 0.0046, 0.9343], ["O", 0.8993, 0.3178, 0.827], ["O", 0.2951, 0.4019, 0.7929], ["O", 0.0926, 0.4496, 0.5063], ["O", 0.3266, 0.9172, 0.8984], ["Dy", 0.8008, 0.0975, 0.6324], ["O", 0.8688, 0.9422, 0.6003], ["Dy", 0.2145, 0.3232, 0.7339], ["Si", 0.1658, 0.121, 0.638], ["O", 0.2095, 0.6933, 0.8929], ["Dy", 0.8322, 0.7626, 0.6295], ["O", 0.243, 0.168, 0.7822], ["O", 0.3147, 0.5426, 0.7273], ["O", 0.2762, 0.6298, 0.5453], ["O", 0.1158, 0.1312, 0.6888], ["O", 0.9975, 0.7707, 0.7733], ["Si", 0.5315, 0.5201, 0.5537], ["Si", 0.7668, 0.6203, 0.5279], ["Dy", 0.0461, 0.9426, 0.5736], ["O", 0.513, 0.7081, 0.7456], ["O", 0.5146, 0.0721, 0.8692], ["O", 0.558, 0.7626, 0.8318], ["O", 0.1489, 0.1454, 0.0069], ["O", 0.1438, 0.9922, 0.9438], ["O", 0.3686, 0.8187, 0.4745], ["Si", 0.549, 0.2341, 0.7439], ["O", 0.1153, 0.3782, 0.6691], ["Dy", 0.3235, 0.2668, 0.8419], ["O", 0.6722, 0.6613, 0.6641], ["O", 0.9028, 0.3316, 0.4799], ["O", 0.7822, 0.6983, 0.5701], ["Si", 0.5977, 0.0929, 0.8276], ["O", 0.814, 0.9634, 0.9582], ["Dy", 0.0283, 0.254, 0.5363], ["O", 0.8035, 0.4595, 0.9602], ["O", 0.5505, 0.4643, 0.6696], ["Si", 0.4597, 0.7306, 0.7924], ["Si", 0.7415, 0.3927, 0.9194], ["Dy", 0.1467, 0.7811, 0.8188], ["O", 0.0521, 0.3837, 0.7628], ["O", 0.1413, 0.6268, 0.9892], ["O", 0.1331, 0.7115, 0.4848], ["O", 0.004, 0.7525, 0.9392], ["O", 0.4358, 0.0354, 0.658], ["O", 0.0049, 0.6812, 0.8573], ["Si", 0.1695, 0.72, 0.5357], ["Si", 0.5481, 0.4428, 0.8919], ["O", 0.8157, 0.277, 0.9054], ["Si", 0.0708, 0.6615, 0.9033], ["O", 0.5152, 0.9414, 0.7278], ["O", 0.6039, 0.1498, 0.7029], ["O", 0.4982, 0.8092, 0.9469], ["O", 0.0412, 0.8097, 0.6433], ["Dy", 0.0769, 0.0966, 0.8134], ["O", 0.8769, 0.8698, 0.4757], ["O", 0.9254, 0.0038, 0.6918], ["O", 0.2678, 0.9021, 0.7007], ["O", 0.6439, 0.6258, 0.9827], ["O", 0.0463, 0.5207, 0.9143], ["O", 0.0649, 0.1263, 0.6014], ["O", 0.3346, 0.4326, 0.6347], ["O", 0.4993, 0.3877, 0.5717], ["O", 0.8934, 0.234, 0.6829], ["O", 0.6918, 0.474, 0.8789], ["Dy", 0.4127, 0.7929, 0.5551], ["O", 0.5076, 0.9389, 0.5216], ["O", 0.2669, 0.2252, 0.6354], ["O", 0.7656, 0.8415, 0.8681], ["O", 0.461, 0.5401, 0.5069], ["O", 0.7375, 0.4595, 0.6174], ["O", 0.5118, 0.1465, 0.7872], ["O", 0.8788, 0.27, 0.587], ["O", 0.4801, 0.3539, 0.861], ["Dy", 0.0535, 0.8673, 0.7129], ["O", 0.2109, 0.2396, 0.5068], ["Si", 0.6875, 0.8345, 0.8259], ["Dy", 0.9106, 0.9187, 0.9012], ["Dy", 0.6592, 0.7948, 0.7161], ["Si", 0.8369, 0.2178, 0.8572], ["O", 0.6504, 0.9664, 0.8083], ["O", 0.0514, 0.2997, 0.9467], ["Dy", 0.4021, 0.7206, 0.8909], ["Si", 0.6856, 0.5137, 0.6625], ["O", 0.3536, 0.829, 0.7997], ["O", 0.6377, 0.1979, 0.6157], ["O", 0.1458, 0.3713, 0.584], ["O", 0.1444, 0.9462, 0.7749], ["O", 0.1683, 0.3665, 0.8732], ["O", 0.401, 0.6076, 0.8105], ["O", 0.2193, 0.8526, 0.5479], ["O", 0.36, 0.3746, 0.4669], ["Dy", 0.4843, 0.2917, 0.6451], ["O", 0.8581, 0.7448, 0.7125], ["Si", 0.9726, 0.1329, 0.7072], ["O", 0.917, 0.097, 0.8626], ["O", 0.7921, 0.4666, 0.695], ["O", 0.696, 0.6984, 0.491]]}, "definitions": "The barrier for holes is the channel's valence edge less the insulator's, and that for electrons is the insulator's conduction edge less the channel's. By our own rule, the glass's valence edge passes over one filled level for every 20 anions, which in oxides usually puts it 0.2 to 0.7 eV under the highest, and with nitrogen can put it further. Its conduction edge passes over up to as many empty levels that are spread over fewer than ten atoms.", "run_times": ["r²SCAN and HSE06 on the channel's crystal in our DFT code (8 atoms): 227 s on 16 vCPUs (AMD EPYC).", "melt, quench and vibrations of the glass with PET-MAD, 6 runs (110 atoms): 1,764 to 3,794 s each on 4 vCPUs (AMD EPYC).", "r²SCAN relaxation of the glass in our DFT code, 6 runs (110 atoms): 126 to 556 s each on 16 vCPUs (AMD EPYC, Intel Xeon).", "levels of the glass in our DFT code, once with HSE06 and twice with dielectric-dependent PBE0, 6 runs (110 atoms): 210 to 660 s each on 16 vCPUs (AMD EPYC, Intel Xeon).", "melt and quench of the insulator on the channel with PET-MAD, 10 runs (225 atoms): 1,137 to 1,587 s each on 16 vCPUs (AMD EPYC).", "r²SCAN relaxation of the stack in our DFT code, 10 runs (225 atoms): 158 to 414 s each on 16 vCPUs (AMD EPYC, Intel Xeon)."]}